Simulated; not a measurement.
{"formula": "InVO4", "space_group": "Cmcm", "property": "the elastic constants, and the bulk, shear and Young's moduli", "method": {"name": "small strains, starting from the crystal as relaxed in rev-vdW-DF2", "program": "VASP 6.6.1", "run_in": "rev-vdW-DF2", "as_run": ["VASP strained the relaxed crystal, in rev-vdW-DF2."], "by_quantity": ["bulk modulus: rev-vdW-DF2, Hill's mean"], "in_general": "The cell is strained slightly along each independent direction, its atoms are relaxed, and the elastic constants are read from the stresses, in the ground state's own method and magnetic order. The moduli are Hill's means for a dense polycrystal at 0 K. They say how a perfect crystal gives at first, and nothing of when it yields or breaks. Our DFT code, VASP or ABINIT gives the forces and stresses, and our own scripts fit the constants to them. Outside our DFT code they also relax the atoms, and they correct VASP's stress for its cutoff."}, "notes": ["VASP strained the relaxed crystal, in rev-vdW-DF2."], "structure": {"cell": {"a": 5.781, "b": 8.54, "c": 6.665}, "sites": [["In", "4a", 0, 0, 0], ["V", "4c", 0, 0.3614, 0.25], ["O", "8f", 0, 0.2497, 0.0445], ["O", "8g", 0.2434, 0.9772, 0.25]], "relaxed_in": "rev-vdW-DF2", "starting_structure": "a measured one from the Crystallography Open Database"}, "values": {"bulk_modulus_in_GPa": 80, "shear_modulus_in_GPa": 41, "Young's_modulus_in_GPa": 106}, "notes_on_the_results": {"notes": ["Elastic constants in GPa (atoms relaxed under strains of about 1%, x along a and y in the plane of a and b): C₁₁ = 198, C₁₂ = 62.6, C₁₃ = 70.8, C₂₂ = 94.3, C₂₃ = 37.3, C₃₃ = 139, C₄₄ = 44.0, C₅₅ = 47.9, C₆₆ = 33.7.", "A polycrystal, by Hill's mean: bulk modulus 79.6 GPa, shear modulus 41.4 GPa, Young's modulus 106 GPa, Poisson's ratio 0.28."]}, "run_times": {"this_calculation": ["The learned potential PET-OMat, finite-difference Hessian to precondition DFT's relaxation, 7 runs (12 atoms): 11 to 15 s each on 4 vCPUs (Intel Xeon), summing to 85 s.", "VASP, rev-vdW-DF2 relaxation in a fixed cell for the elastic constants, 7 runs (12 atoms, 128 k-points): from 3.9 min (2 steps) to 8.9 min (4 steps) on 16 vCPUs, summing to 45 min.", "Together these used 12 vCPU-hours."]}}